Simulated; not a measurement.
{"property": "formation energy and charge levels of a defect in a 2D semiconductor or insulator", "host": "monolayer HfS₂ (1T)", "formula": "HfS2", "defect": "Cl on a site of S beside Cl on a site of S in the same plane of atoms", "symbol": "Cl_S–Cl_S", "series": ["Atoms on a site of S, beside another of the same in the same plane of atoms, in monolayer HfS₂, with what is put in changing", "Monolayers with Cl on the site of an anion beside Cl on the site of an anion in the same plane of atoms, with the host changing"], "method": "Plane-wave PAW DFT in our DFT code, on a free-standing monolayer that repeats only in its plane, with no symmetry and no vibrations. r²SCAN+rVV10 made 48 rough relaxations in a cell of 36 sites at one k-point, from different sites, remade bonds, random moves and net spins, and from the lowest neutral shapes among 120 relaxations in a learned potential. The search had no starts from the learned potential PET-MAD. In 3,051 other cases its starts gave a neutral form over 0.1 eV (4% of a typical gap) below the other first starts' in 1.0%, and such a form of another defect in 2.4%. That test covered only neutral states. r²SCAN+rVV10 relaxed the lowest few at each charge in the main cell of 108 sites at Γ, and HSE06, which has no dispersion here, relaxed the lowest few of those, and each charge's shape at the next. r²SCAN+rVV10 also tried HSE06's lowest. rev-vdW-DF2 relaxed only r²SCAN+rVV10's lowest, or failing that HSE06's. Each of these three functionals has its own lattice, which is held. Forces were brought under 0.025 eV/Å. The charges from −2 to +2 were tried. The screened hybrid is a single point on HSE06's structure. It is r²SCAN with a share of exact exchange that follows the sheet's calculated screening, from 10% at short range to 100% at long range. Spin–orbit coupling is only in the values that name it, which are single points with any moment along the normal. Each listed charge's lowest state in the main cell was tested by our DFT code's search for lower electronic states. A charged cell is corrected to a lone defect by our own form of the dielectric-slab correction (after Komsa and others, Phys. Rev. X 4, 031044), with r²SCAN+rVV10's static polarisabilities and the far atoms' potentials.", "lab_check_and_known_error": "This kind missed its lab check for levels, sites and ionisation energies, and passed it for the type of doping. The levels were measured by tunnelling in Mo and W dichalcogenides on substrates, while these sheets are free, and are themselves uncertain by 0.1 to 0.35 eV. With spin–orbit shifts added, HSE06's one-electron levels missed 21 measured depths by 0.30 eV on average (14% of the gap, against a mark of 10%), mostly by being shallower, and ordered 87% of clearly different pairs rightly. Its charge transition levels missed 12 by 0.29 eV (15%), the screened hybrid's by 0.27 (14%), and both ordered only 55% rightly. HSE06 had the measured type of doping in 24 of 26 cases, and the site, shape or spin in 10 of 14, some of them measured on thicker crystals, and two hosts' ionisation energies missed by 3% on average. Before doubtful measurements were set aside those were 25 of 29, 10 of 15 and, for three hosts, 6%. No formation energy was checked against a measurement. In r²SCAN+rVV10, and mostly in Mo and W dichalcogenides, a cell about twice as large moved formation energies and levels by 0.02 eV on average (under 1% of the mean energy or gap), though a shallow carrier's can move by 0.2. In that functional VASP repeated 49 formation energies to 0.02 eV on average (0.7% of their mean size), and 99 levels to under 0.01 eV (0.3% of the gap). In 59 cases from across this kind, a search with three times the starts found an HSE06 state that was over 0.1 eV lower (4% of a typical gap) at 10 of 195 charges, by up to 0.85 eV, though at none in a Mo or W dichalcogenide.", "definitions": "A defect counts as named while its guests stay near their sites and no other atom leaves its own by most of a bond. Other defects of the same atoms, such as swaps, weren't searched in full. Charge transition levels are thermodynamic, between the lowest shapes and spins found at each charge, and include the weakly screened energy of charging a sheet in vacuum. Of the band gaps, only the screened hybrid's and G₀W₀'s have that energy too, so a level just beyond another method's edge (a negative depth) can be inside a free sheet's gap. The screened hybrid's depths can be a few tenths of an eV too large, as its gap is mostly wider than G₀W₀'s and lacks spin–orbit coupling. A substrate or a dielectric would narrow the gap, and make donors and acceptors shallower. A carrier spreads over the cell if its mean weight on the outer half of the atoms is over 60% of that on all. A charge that is only such a carrier isn't counted, and a method that doesn't hold a charge has no value for its levels. A defect that is positive at mid-gap acts as a donor, and one that is negative as an acceptor, while a neutral one may still be a deep trap. There two charges are given where a level lies within 0.1 eV, and a neutral defect's spread carrier counts as given up. The screening length is 2π times the in-plane polarisability. One-electron levels are Kohn–Sham eigenvalues above that method's valence band, aligned by the far atoms with no charge correction. They're among the ten bands on either side of the last filled one, less those that spread over the cell. Without spin or spin–orbit coupling each holds two electrons. HSE06's solid reservoirs have r²SCAN+rVV10's cells, which are scaled to its own minimum unless they hold layers, chains or molecules. In a limit that is rich in one of the host's elements, the monolayer sets the other's, and no further compound is considered. A method in which the monolayer is unstable against its elements has no such limits. Heights count from the bent sheet, and nearest atoms are in Å from the defect's middle, with z along the normal. Moments are Hirshfeld's. A small v is a vacancy.", "notes": ["Cl_S–Cl_S(0) has another spin within 0.05 eV in HSE06, so its spin is undecided.", "At the charge -1, r²SCAN+rVV10 didn't hold a further electron at the defect.", "At the charge -2, r²SCAN+rVV10 didn't hold a further electron at the defect."], "host_values": {"lattice_constants_Å": {"HSE06": [3.649], "r²SCAN+rVV10": [3.633], "rev-vdW-DF2": [3.629]}, "bonds_in_HSE06_Å": {"Hf–S": [2.55]}, "band_gap_eV": {"HSE06": 2.18, "screened hybrid": 3.05, "r²SCAN+rVV10": 1.63, "rev-vdW-DF2": 1.22, "r²SCAN+rVV10 with spin–orbit coupling": 1.56, "G₀W₀ from r²SCAN, on HSE06's structure": 3.04}, "valence_band_from_the_vacuum_eV": {"HSE06": -7.06, "screened hybrid": -7.5, "r²SCAN+rVV10": -6.71, "rev-vdW-DF2": -6.52, "r²SCAN+rVV10 with spin–orbit coupling": -6.64}, "static_screening_length_in_r²SCAN+rVV10_Å": 101.8, "carriers_trapped_by_the_perfect_sheet": {"about": "In the same cells and methods, the sheet with no defect was searched for a pair of holes or of electrons that traps itself, from joined atoms and broken bonds, and in HSE06 for a single carrier, from a few distortions. A positive depth means that they are lower trapped than in the band, and a negative one that the state is metastable. No barrier to trapping was calculated, and none of this was checked against a measurement.", "states": [{"carriers": "two holes", "structure_in_HSE06": "Of the host's atoms, these have drawn together: S–S from 3.65 to 2.09 Å. Of the host's atoms, these have drawn apart: Hf–S from 2.55 to 3.66 Å (×2). The sheet bends by 0.2 Å across the cell.", "transition": "(+2/0)", "above_the_valence_band_eV": {"HSE06": -0.27, "screened hybrid": 0.06, "r²SCAN+rVV10": -0.7}}]}, "formation_energy_eV_per_formula_unit": {"HSE06": -5.32, "r²SCAN+rVV10": -5.21, "rev-vdW-DF2": -4.72}}, "formation_energy_when_neutral_eV": {"caution": "Some of these results are doubtful; see the notes after them.", "from Cl₂ gas and α-S": {"HSE06": 0.45, "r²SCAN+rVV10": -0.37, "rev-vdW-DF2": -0.61}, "on the two limits": "They are lower bounds, since a guest's own compounds with the host's elements may form first, which can raise them by several eV.", "Hf-rich, with Cl from Cl₂ gas": {"HSE06": -4.86, "r²SCAN+rVV10": -5.57, "rev-vdW-DF2": -5.33}, "S-rich, with Cl from Cl₂ gas": {"HSE06": 0.45, "r²SCAN+rVV10": -0.37, "rev-vdW-DF2": -0.61}, "notes_on_the_results": {"caution": ["A carrier spreads over the cell, so this value depends on the cell's size. In r²SCAN+rVV10 it moves by +0.16 eV from Γ to the zone's boundary."]}}, "energy_to_part_it_into_its_two_neutral_defects_eV": {"HSE06": -0.1, "r²SCAN+rVV10": -0.09, "rev-vdW-DF2": -0.08}, "charge_with_the_Fermi_level_at_mid_gap": {"HSE06": "+2", "screened hybrid": "+2", "r²SCAN+rVV10": "+2", "rev-vdW-DF2": "+2 or +1"}, "charges_stable_within_the_gap": {"HSE06": [2, 1, 0], "screened hybrid": [2, 1, 0]}, "charge_transition_levels": [{"transition": "(+2/+1)", "caution": "Some of these results are doubtful; see the notes after them.", "from_the_vacuum_eV": {"HSE06": -5.5, "screened hybrid": -5.47, "r²SCAN+rVV10": -5.67, "rev-vdW-DF2": -5.88, "r²SCAN+rVV10 with spin–orbit coupling": -5.66}, "above_the_valence_band_eV": {"HSE06": 1.56, "screened hybrid": 2.02, "r²SCAN+rVV10": 1.04, "rev-vdW-DF2": 0.64, "r²SCAN+rVV10 with spin–orbit coupling": 0.98}, "below_the_conduction_band_eV": {"HSE06": 0.62, "screened hybrid": 1.03, "r²SCAN+rVV10": 0.59, "rev-vdW-DF2": 0.58, "r²SCAN+rVV10 with spin–orbit coupling": 0.59}, "notes_on_the_results": {"caution": ["A carrier spreads over the cell, so this is a shallow, band-like level whose depth is mostly set by the cell's size, above all in the screened hybrid. In r²SCAN+rVV10 it moves by +0.05 eV from Γ to the zone's boundary."]}}, {"transition": "(+1/0)", "caution": "Some of these results are doubtful; see the notes after them.", "from_the_vacuum_eV": {"HSE06": -5.16, "screened hybrid": -5.13, "r²SCAN+rVV10": -5.32, "rev-vdW-DF2": -5.52, "r²SCAN+rVV10 with spin–orbit coupling": -5.31}, "above_the_valence_band_eV": {"HSE06": 1.9, "screened hybrid": 2.36, "r²SCAN+rVV10": 1.39, "rev-vdW-DF2": 1.0, "r²SCAN+rVV10 with spin–orbit coupling": 1.33}, "below_the_conduction_band_eV": {"HSE06": 0.28, "screened hybrid": 0.69, "r²SCAN+rVV10": 0.24, "rev-vdW-DF2": 0.23, "r²SCAN+rVV10 with spin–orbit coupling": 0.24}, "notes_on_the_results": {"caution": ["A carrier spreads over the cell, so this is a shallow, band-like level whose depth is mostly set by the cell's size, above all in the screened hybrid. In r²SCAN+rVV10 it moves by +0.04 eV from Γ to the zone's boundary."]}}], "agreement_of_the_methods": "HSE06, r²SCAN+rVV10 and rev-vdW-DF2 disagree on the sign of the formation energy from the elements, and span 1.06 eV, or 174% of the largest. HSE06, screened hybrid, r²SCAN+rVV10 and rev-vdW-DF2 agree on its charge at mid-gap, though a level lies close to there. From the vacuum, the 4 functionals' (+2/+1) levels span 0.41 eV, or 19% of HSE06's gap. From the vacuum, the 4 functionals' (+1/0) levels span 0.39 eV, or 18% of HSE06's gap.", "states": [{"charge": 2, "method": "HSE06", "net_spin_μB": 0, "structure": "One Cl lies 0.05 Å sideways from a site of S, with 3 Hf at 2.67 and 2.74 (×2) Å. One Cl lies 0.05 Å sideways from a site of S, with 3 Hf at 2.67 and 2.74 (×2) Å. The two sites are 3.65 Å apart, in one plane of atoms. The Cl and the other Cl are 3.56 Å apart.", "Bader_charges_e": ["Cl -0.72", "Cl -0.72"], "one_electron_levels_in_the_gap_eV": {"HSE06": [], "r²SCAN+rVV10 with spin–orbit coupling": []}, "charge_correction_eV": 1.88, "nearest_atoms": ["Cl 0.89 -1.54 1.32", "Cl -0.89 1.54 1.32", "Hf -1.01 -0.58 -0.30", "Hf 2.88 -0.45 -0.21", "Hf 1.05 2.72 -0.21", "Hf 0.94 -3.83 -0.18", "Hf -2.85 2.74 -0.17", "S 0.91 0.53 -1.51", "S -0.90 3.67 -1.50", "S 2.73 -2.62 -1.51", "S -2.66 -1.53 1.32", "S -0.90 -2.66 -1.55", "S -2.75 0.56 -1.55", "S 0.92 4.69 1.34", "S 4.52 -1.55 1.34", "S -0.86 -4.69 1.36", "S -4.49 1.60 1.36", "S -2.71 4.70 1.36", "S 2.72 -4.69 1.36", "S 2.72 1.57 1.31"]}, {"charge": 1, "method": "HSE06", "net_spin_μB": 1, "structure": "One Cl lies 0.05 Å sideways from a site of S, with 3 Hf at 2.67 and 2.74 (×2) Å. One Cl lies 0.05 Å sideways from a site of S, with 3 Hf at 2.66 and 2.74 (×2) Å. The two sites are 3.65 Å apart, in one plane of atoms. The Cl and the other Cl are 3.56 Å apart.", "Bader_charges_e": ["Cl -0.72", "Cl -0.72"], "electrons_spread_over_the_cell": 1, "one_electron_levels_in_the_gap_eV": {"HSE06": [], "r²SCAN+rVV10 with spin–orbit coupling": []}, "charge_correction_eV": 0.51, "nearest_atoms": ["Cl 0.89 -1.54 1.32", "Cl -0.89 1.54 1.32", "Hf -1.01 -0.58 -0.29", "Hf 2.88 -0.45 -0.19", "Hf 1.05 2.72 -0.19", "Hf 0.95 -3.83 -0.17", "Hf -2.85 2.74 -0.17", "S 0.92 0.53 -1.50", "S 2.73 -2.61 -1.50", "S -0.90 3.67 -1.50", "S -2.66 -1.53 1.32", "S -0.89 -2.66 -1.55", "S -2.75 0.56 -1.56", "S 4.53 -1.55 1.35", "S 0.92 4.70 1.35", "S -2.71 4.70 1.36", "S 2.72 -4.69 1.36", "S -0.86 -4.69 1.36", "S -4.50 1.60 1.35", "S 2.72 1.57 1.32"]}, {"charge": 0, "method": "HSE06", "net_spin_μB": 2, "structure": "One Cl lies 0.05 Å sideways from a site of S, with 3 Hf at 2.67 and 2.73 (×2) Å. One Cl lies 0.05 Å sideways from a site of S, with 3 Hf at 2.66 and 2.74 (×2) Å. The two sites are 3.65 Å apart, in one plane of atoms. The Cl and the other Cl are 3.56 Å apart.", "largest_moments_μB": ["Hf 0.06", "Hf 0.06", "Hf 0.06", "Hf 0.06", "Hf 0.06", "Hf 0.05", "Hf 0.05"], "Bader_charges_e": ["Cl -0.73", "Cl -0.73"], "electrons_spread_over_the_cell": 2, "one_electron_levels_in_the_gap_eV": {"HSE06": [], "r²SCAN+rVV10 with spin–orbit coupling": []}, "nearest_atoms": ["Cl 0.89 -1.54 1.34", "Cl -0.89 1.54 1.33", "Hf -1.00 -0.58 -0.28", "Hf 2.88 -0.45 -0.18", "Hf 1.05 2.72 -0.18", "Hf 0.95 -3.83 -0.15", "Hf -2.85 2.74 -0.16", "S 0.92 0.53 -1.49", "S 2.73 -2.62 -1.49", "S -0.90 3.68 -1.49", "S -2.66 -1.53 1.33", "S -2.75 0.56 -1.56", "S -0.89 -2.66 -1.55", "S 0.93 4.70 1.36", "S 4.53 -1.55 1.36", "S -0.86 -4.70 1.36", "S -4.50 1.60 1.36", "S -2.71 4.71 1.37", "S 2.72 -4.70 1.38", "S 2.73 1.58 1.33"], "next_states_found": [{"higher_by_eV": {"HSE06": 0.02}, "net_spin_μB": 0, "structure": "One Cl lies 0.05 Å sideways from a site of S, with 3 Hf at 2.67 and 2.74 (×2) Å. One Cl lies 0.05 Å sideways from a site of S, with 3 Hf at 2.67 and 2.74 (×2) Å. The two sites are 3.65 Å apart, in one plane of atoms. The Cl and the other Cl are 3.56 Å apart."}]}], "run_times": ["r²SCAN+rVV10 single point in our DFT code (36 atoms): 14 s on 4 vCPUs (AMD EPYC).", "r²SCAN+rVV10 rough relaxations of the search, up to eight in turn, in our DFT code, 12 runs (36 atoms): 35 to 714 s each on 4 vCPUs (AMD EPYC 9755).", "relaxations with a learned potential, and not DFT (36 atoms): 2 s on one shared H100.", "r²SCAN+rVV10 single point in our DFT code, 5 runs (108 atoms): 43 to 303 s each on 16 vCPUs (AMD EPYC, AMD EPYC 9755).", "r²SCAN+rVV10 relaxation in our DFT code, 6 runs (108 atoms): 123 to 395 s each on 16 vCPUs (AMD EPYC 9755).", "HSE06 single point in our DFT code (108 atoms): 17 s on one H200.", "HSE06 relaxation in our DFT code, 4 runs (108 atoms): 13 to 17 s each on one H100.", "HSE06 search for a lower electronic state in our DFT code, 4 runs (108 atoms): 45 to 92 s each on one H100.", "r²SCAN+rVV10 search for a lower electronic state in our DFT code, 4 runs (108 atoms): 441 to 1,236 s each on 16 vCPUs (AMD EPYC 9755).", "screened hybrid single point in our DFT code (108 atoms): 38 s on one H200.", "screened hybrid single point with a search for a lower electronic state in our DFT code, 3 runs (108 atoms): 50 to 145 s each on one H100.", "rev-vdW-DF2 single point in our DFT code (108 atoms): 30 s on 16 vCPUs (AMD EPYC).", "rev-vdW-DF2 relaxation with a search for a lower electronic state in our DFT code, 3 runs (108 atoms): 97 to 350 s each on 16 vCPUs (AMD EPYC 9755, Intel Xeon Platinum 8488C).", "r²SCAN+rVV10 spin–orbit single point in our DFT code (108 atoms): 22 s on one H100.", "r²SCAN+rVV10 spin–orbit single point with a search for a lower electronic state in our DFT code, 3 runs (108 atoms): 21 to 38 s each on one H100."]}